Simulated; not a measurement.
{"formula": "Cu3BrCl3", "space_group": "P6_3/m", "property": "magnetic ground state among collinear orders", "method": {"name": "r²SCAN+U+rVV10 (U = 3 eV on Cu)", "program": "dft", "known_error": "It can choose the wrong order, or give one to a crystal that really has none, and on three antiferromagnets of divalent Cu in our tests, r²SCAN with a U made the strongest coupling 1.3 to 1.9 times the measured one. Its competing phases and elements may have used any of our builds. Put on one zero, their energies agreed within 0.13 meV per atom in nine of ten, but about one magnetic run in fifty ended in another state."}, "notes": ["The moments are spins alone, and a site's is that within a sphere whose radius is about 0.4 of its atom's shortest bond."], "caution": "Some of these results are doubtful; see the notes after them.", "structure": {"cell": {"a": 10.17, "c": 3.797}, "sites": [["Cu", "6h", 0.162, 0.3969, 0.25], ["Br", "2c", "1/3", "2/3", 0.25], ["Cl", "6h", 0.3247, 0.3006, 0.25]], "relaxed_in": "r²SCAN+U+rVV10 (U = 3 eV on Cu)", "starting_structure": "a calculated one from the Alexandria database"}, "values": {"magnetic_order": "ferromagnetic", "kind_of_order_is_decided_in_this_method": false, "net_moment_μB_per_formula_unit": 0.31, "magnetisation_T": 0.022, "site_moments_μB": {"Cu": 0.06}, "spin_polarisation_at_fermi_level_percent": -15}, "ground_state": {"method": "r²SCAN+U+rVV10", "program": "dft", "energy_above_hull_meV_per_atom": 51}, "notes_on_the_results": {"notes": ["The polarisation is averaged over about 0.1 eV, and is negative since it favours the minority spin.", "The magnetic order is undecided, since a rougher run with opposed spins, which are slight within the atomic spheres, ended near or below parallel spins and wasn't followed up. The values are for the lowest of the other states.", "No state is clearly lower than this one, of those found from seven collinear starts. One rougher run, whose opposed spins are slight within the atomic spheres, ended 0.1 meV per Cu above parallel spins, and isn't counted among the other states.", "It isn't a half-metal: the majority spin has a gap of 3.02 eV, but the Fermi level lies 0.26 eV below it.", "The crystal comes out as a metal with its U, which suits insulators: a U favours moments, and an order of charges or orbitals that would open a gap can be missed."]}}